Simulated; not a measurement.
{"formula": "C10H8CdN6S2", "space_group": "Cmce", "property": "point defect", "of": {"defect": "O on N's site", "site": ["N", "8f", 0, 0.1167, 0.8363]}, "method": {"name": "r²SCAN+rVV10 supercell at one k-point, searched from several starting structures in PBEsol, corrected for its size, and set against HSE06's band edges", "program": "VASP 6.6.1, with our DFT code for the band edges and the permittivity, and pydefect 0.10.1 for the correction"}, "notes": ["Charges from +1 to −1 were calculated, in a supercell of 108 atoms whose images lie 10.0 Å apart. There, at one mean-value k-point, away from Γ, VASP relaxed twelve defect structures with PBEsol, and then, with r²SCAN+rVV10, the best at each charge that the defect held. A relaxation stops, often at its first step in the second functional, once it is predicted to gain under 4 meV more in the first or 8 meV in the second, and that gain is counted. One that runs out of steps may have up to 50 meV left. The size correction (after Kumagai and Oba) uses a static permittivity of 3.8 to 5.2 by axis. Of two sites it is on the one that is lowest at a charge of +1, by 1.57 eV in PBEsol. Its other charges were started only there, and on another site its levels may differ.", "Only the nearest neighbours are listed, so longer bonds may be left out.", "The remaining notes are on the crystal's structure and ground state.", "The gap in r²SCAN+rVV10 is typically 20 to 30% too narrow, by our tests."], "caution": "Some of these results are doubtful; see the notes after them.", "values": {"stable_charges": null, "transition_levels": null, "formation_energy_with_fermi_level_at_valence_band_top_eV": null, "formation_energy_with_fermi_level_in_mid_gap_eV": null}, "structure": {"cell": {"a": 9.979, "b": 14.988, "c": 8.576}, "sites": [["Cd", "4a", 0, 0, 0], ["C", "8e", 0.25, 0.0363, 0.25], ["C", "8e", 0.25, 0.2147, 0.25], ["C", "8f", 0, 0.1217, 0.6983], ["C", "16g", 0.1719, 0.1665, 0.1468], ["N", "8f", 0, 0.1167, 0.8363], ["N", "16g", 0.1687, 0.0772, 0.1501], ["H", "8e", 0.25, 0.2868, 0.25], ["H", "8e", 0.25, 0.4639, 0.25], ["H", "16g", 0.1102, 0.1991, 0.0596], ["S", "8f", 0, 0.1307, 0.5114]], "relaxed_in": "r²SCAN+rVV10", "starting_structure": "a measured one from the Crystallography Open Database"}, "ground_state": {"method": "r²SCAN+rVV10", "program": "our DFT code", "energy_above_hull_meV_per_atom": 245, "magnetic_order": "none"}, "notes_on_the_results": {"notes": ["The band edges are HSE06's, by our DFT code, 3.2 eV apart. Aligned by the mean electrostatic potential, HSE06's valence-band top lies 0.41 eV below r²SCAN+rVV10's, and its conduction-band bottom 0.47 eV above r²SCAN+rVV10's, whose gap is 2.28 eV with the supercell's settings. Unless it is said below, a deep level stays put while those edges move, so its depth changes by that edge's shift.", "The defect's levels aren't settled, since at a charge of −1 a run didn't finish or didn't settle.", "The study goes on without counting those runs of the defect, so none of the numbers below is settled. As the Fermi level rises through the gap, the defect's charge goes from +1 to 0, then −1. (+1/0) lies 2.42 eV above the valence-band top and 0.73 eV below the conduction-band bottom. (0/−1) lies 2.73 eV above the valence-band top and 0.42 eV below the conduction-band bottom. A missing state could only deepen the donor level.", "At a charge of +1, it has 1 C at 1.18 Å, where N had 1 C at 1.19 Å. At a charge of 0, with one unpaired electron and 88% of the atoms' spin on one O, one C, one S and one Cd, it has 1 C at 1.22 Å, where N had 1 C at 1.19 Å, and lies 1.2 Å off the site, and one S atom has moved 0.9 Å towards the defect's site. At a charge of −1, it has 1 C at 1.25 Å, where N had 1 C at 1.19 Å, and lies 1.3 Å off the site, and one C atom has moved 0.8 Å towards the defect's site.", "Formation energy, not settled: 1.09 eV with the Fermi level in mid-gap (−0.49 eV at the valence-band top and 1.51 eV at the conduction-band bottom), with chemical potentials, counted from the elements at 0 K, of −2.47 eV for O and −0.09 eV for N, in equilibrium with elemental C, solid C₃H₆N₆, solid (NH₄)₂S₅ from the Materials Project, solid (NH₄)₂S from OQMD and solid NH₄CH₂O₂N from the Materials Project. By these energies the crystal can't form from H₂ and N₂ at 1000 K and 1 bar (−0.71 eV for H and −1.03 eV for N), so, of the growths that its competing phases allow, the one that needs the least of those gases is taken, whether or not it is the best. Where the energy is below zero, the defect would form until it had moved the Fermi level. These energies put the crystal 245 meV per atom above its competing phases of other formulas, so it is taken as level with them, which narrows the chemical potentials' range or fixes them.", "At a charge of 0 the defect can capture a hole from the valence-band top, which frees 2.42 eV. Its luminescence isn't settled, since its levels aren't, so these numbers are only for information. The atoms then move, by 9.2 amu^½ Å in mass-weighted distance, and give 1.88 eV to phonons, so the emission peaks at 0.54 eV. Of that relaxation, 0.15 eV is the correction for the cell's size, mostly for the ions' polarisation beyond it. The motion and its forces are only those within the cell. By the forces that set off that motion, the phonons' mean energy is 48 meV, and so the Huang–Rhys factor is 39. That makes the band 0.71 eV wide at half its height in the cold, and 0.83 eV at 300 K. The two states' parabolas cross 0.04 eV up, which is the classical barrier to capture without light. Any error in HSE06's gap passes into these energies.", "At a charge of −1 at least one starting structure didn't settle, or rearranged the whole cell, and is left out.", "The remaining notes are on the crystal's structure and ground state.", "Its volume ends 6% smaller than in the measured structure from which it began. The calculation leaves out thermal and zero-point expansion."], "on_the_method": {"known_error": "Twenty donors' levels were 0.15 eV from measured ones on average, but the seven deeper than 0.1 eV were 0.4 off and the worst 1.4; formation energies were 0.5 eV off for Schottky and Frenkel pairs, nearly all in halides, and a like calculation of neutral oxygen vacancies was 0.8 eV off."}}, "run_times": {"this_property": ["Our DFT code, r²SCAN single point (54 atoms, 16 k-points): 23 s on 4 vCPUs (AMD EPYC).", "Our DFT code, r²SCAN single point (54 atoms, 72 k-points): 13 s on 16 vCPUs (AMD EPYC).", "Our DFT code, r²SCAN single point with band energies, 3 runs (54 atoms, 16 k-points): from 12 s (bands at 14 k-points) to 21 s (bands at 59 k-points) on 16 vCPUs (AMD EPYC), summing to 50 s.", "Our DFT code, HSE06 single point with band energies (54 atoms, 3×3×3 k-mesh, bands at 4 k-points): 5.0 min on 32 vCPUs (Intel Xeon).", "Our DFT code, r²SCAN single point with band energies (54 atoms, 36 k-points, bands at 4 k-points): 11 s on 16 vCPUs (AMD EPYC).", "Our DFT code, r²SCAN DFPT Γ-point phonons, permittivity and Born charges with their ground state (54 atoms, 36 k-points, further k-points of its own for the field's response): 1.7 min on 16 vCPUs (AMD EPYC).", "pydefect, finite-size charge corrections, 12 runs: 3 to 4 s each on 4 vCPUs (AMD EPYC), summing to 37 s.", "Its runs, timed or not, include those on the perfect crystal, and any on an element, but not those behind its hull of competing phases."]}}